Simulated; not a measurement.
{"formula": "Co(BF4)2", "space_group": "C2/c", "property": "phonon spectrum", "method": {"name": "harmonic phonons by finite displacements in r²SCAN+U+rVV10", "program": "The DFT code for the forces and phonopy 4.13 for the interpolation, with our own scripts for the force constants and sums", "known_error": "In our tests of r²SCAN on magnetic insulators, mostly with a U, the highest optical frequency at Γ, without any longitudinal shift, was typically 1% from the measured one and at worst 35% (17 crystals), and the entropy, which lacks the spins' part, up to 22% too low (4)."}, "notes": ["The force constants are from frozen waves at 6 distinct wavevectors, on a superlattice that is at least 12 Å across.", "The LO–TO splitting is from Born charges and ε∞ found by perturbation theory with PBEsol+U, on the crystal as relaxed in PBEsol+U, with a U of 3.32 eV on Co, so the longitudinal modes and the highest frequency are less sure than the rest.", "The optical frequencies at Γ are without the shift of the longitudinal modes.", "The sums over the modes are given whether or not the crystal survives to each temperature, and leave out anharmonicity, thermal expansion and the spins' part.", "An instability between the calculated wavevectors could be missed, as could a weak one to a uniform strain.", "The Debye temperature is that of a Debye spectrum with the same mean frequency, and can lie far from the usual one, which rests on the sound waves.", "The dispersion's lines are in the reciprocal axes of the conventional cell, and run from Γ up to the wave that doubles the primitive cell. A point with * is interpolated, which is least sure for the lowest branches, and can make a real mode imaginary. At ζ = 0 the longitudinal modes have their shift for that direction.", "Wavevectors q are in the reciprocal axes of the conventional cell.", "The remaining notes are on the crystal's structure and ground state.", "In our tests on five chlorides and bromides, the gap in r²SCAN with a U was up to 1.5 eV too narrow. We have tested no fluoride, whose gap may be several eV too narrow.", "r²SCAN+U+rVV10 can choose the wrong magnetic order, or give one to a crystal that really has none."], "caution": "Some of these results are doubtful; see the notes after them.", "values": {"has_imaginary_modes": false, "highest_frequency_cm-1": 1338, "optical_frequencies_at_gamma_cm-1": [75, 79, 80, 89, 91, 91, 98, 112, 115, 119, 131, 136, 146, 150, 153, 170, 179, 187, 200, 222, 225, 244, 246, 260, 270, 289, 304, 328, 335, 340, 346, 422, 432, 438, 454, 493, 494, 499, 501, 502, 504, 514, 515, 571, 571, 572, 586, 754, 755, 756, 762, 912, 925, 944, 948, 954, 967, 970, 1035, 1243, 1245, 1248, 1261], "highest_longitudinal_frequency_at_gamma_cm-1": 1338, "frequencies_at_zone_boundary_cm-1": {"q = (1, 0, 0)": [45, 51, 62, 65, 68, 80, 83, 88, 94, 100, 109, 118, 123, 132, 137, 138, 143, 153, 167, 176, 202, 204, 207, 227, 244, 249, 255, 282, 294, 306, 327, 334, 344, 346, 419, 432, 435, 455, 492, 494, 499, 502, 508, 510, 513, 515, 569, 573, 584, 584, 754, 756, 756, 763, 920, 921, 933, 936, 937, 976, 1013, 1084, 1239, 1247, 1250, 1290], "q = (1/2, 1/2, 0)": [45, 47, 54, 64, 65, 69, 83, 96, 99, 104, 110, 115, 117, 124, 138, 142, 149, 149, 158, 187, 196, 202, 206, 225, 242, 246, 260, 276, 305, 306, 331, 336, 341, 345, 423, 434, 435, 454, 495, 495, 497, 499, 506, 508, 512, 514, 573, 573, 577, 585, 753, 757, 760, 762, 908, 934, 940, 947, 952, 977, 993, 1033, 1242, 1258, 1264, 1310], "q = (0, 0, 1/2)": [45, 45, 54, 54, 69, 69, 84, 84, 102, 102, 109, 109, 121, 121, 145, 145, 150, 150, 185, 185, 194, 194, 212, 212, 256, 256, 281, 281, 290, 290, 332, 332, 342, 342, 426, 426, 452, 452, 494, 494, 501, 501, 502, 502, 516, 516, 572, 572, 579, 579, 755, 755, 759, 759, 928, 928, 942, 942, 954, 954, 1064, 1064, 1239, 1239, 1262, 1262], "q = (1, 0, 1/2)": [45, 45, 51, 51, 73, 73, 93, 93, 100, 100, 108, 108, 129, 129, 139, 139, 146, 146, 179, 179, 193, 193, 216, 216, 253, 253, 279, 279, 289, 289, 329, 329, 346, 346, 425, 425, 450, 450, 493, 493, 503, 503, 504, 504, 514, 514, 571, 571, 580, 580, 755, 755, 759, 759, 920, 920, 953, 953, 977, 977, 1022, 1022, 1244, 1244, 1271, 1271], "q = (1/2, 1/2, 1/2)": [46, 48, 56, 61, 69, 73, 77, 77, 102, 109, 110, 112, 118, 120, 140, 145, 151, 155, 167, 174, 192, 203, 212, 214, 253, 257, 280, 282, 286, 292, 331, 336, 342, 342, 428, 429, 448, 449, 494, 494, 498, 499, 507, 507, 513, 514, 574, 575, 579, 579, 756, 757, 758, 760, 913, 916, 928, 965, 976, 990, 998, 1002, 1244, 1250, 1271, 1308]}, "dispersion_cm-1": {"(ζ, 0, 0)": {"ζ = 0": [0, 0, 0, 75, 80, 84, 89, 91, 91, 98, 115, 115, 119, 131, 136, 146, 151, 153, 170, 179, 187, 201, 222, 225, 245, 246, 260, 276, 289, 304, 328, 335, 340, 346, 422, 432, 438, 454, 493, 495, 499, 501, 503, 504, 514, 515, 571, 572, 576, 586, 754, 755, 756, 762, 912, 944, 945, 948, 967, 970, 1011, 1035, 1245, 1248, 1261, 1262], "ζ = 1/2*": [27, 32, 51, 62, 79, 82, 85, 92, 92, 100, 106, 117, 120, 132, 137, 144, 145, 154, 168, 178, 195, 202, 214, 227, 242, 249, 258, 280, 291, 306, 328, 333, 344, 345, 420, 432, 436, 454, 492, 494, 499, 504, 504, 506, 514, 515, 571, 572, 578, 586, 754, 755, 756, 763, 923, 931, 937, 942, 953, 970, 1014, 1059, 1242, 1245, 1256, 1277], "ζ = 1": [45, 51, 62, 65, 68, 80, 83, 88, 94, 100, 109, 118, 123, 132, 137, 138, 143, 153, 167, 176, 202, 204, 207, 227, 244, 249, 255, 282, 294, 306, 327, 334, 344, 346, 419, 432, 435, 455, 492, 494, 499, 502, 508, 510, 513, 515, 569, 573, 584, 584, 754, 756, 756, 763, 920, 921, 933, 936, 937, 976, 1013, 1084, 1239, 1247, 1250, 1290]}, "(0, ζ, 0)": {"ζ = 0": [0, 0, 0, 75, 79, 80, 90, 91, 91, 98, 112, 115, 120, 131, 136, 149, 150, 153, 171, 179, 187, 200, 222, 225, 244, 246, 260, 270, 304, 308, 328, 335, 342, 346, 422, 432, 438, 455, 494, 494, 499, 501, 502, 505, 514, 515, 571, 572, 585, 586, 754, 756, 762, 764, 912, 925, 948, 954, 956, 967, 970, 1035, 1243, 1248, 1261, 1338], "ζ = 1/2*": [43, 47, 59, 65, 65, 76, 76, 95, 101, 105, 105, 113, 117, 127, 138, 142, 150, 150, 155, 188, 193, 202, 209, 226, 243, 246, 259, 277, 305, 307, 331, 335, 343, 343, 423, 434, 435, 454, 495, 495, 497, 498, 507, 509, 512, 514, 570, 576, 578, 585, 753, 758, 759, 764, 910, 918, 940, 943, 951, 982, 992, 1037, 1245, 1249, 1262, 1323], "ζ = 1": [45, 51, 62, 65, 68, 80, 83, 88, 94, 100, 109, 118, 123, 132, 137, 138, 143, 153, 167, 176, 202, 204, 207, 227, 244, 249, 255, 282, 294, 306, 327, 334, 344, 346, 419, 432, 435, 455, 492, 494, 499, 502, 508, 510, 513, 515, 569, 573, 584, 584, 754, 756, 756, 763, 920, 921, 933, 936, 937, 976, 1013, 1084, 1239, 1247, 1250, 1290]}, "(0, 0, ζ)": {"ζ = 0": [0, 0, 0, 75, 80, 83, 89, 91, 91, 98, 112, 115, 119, 131, 136, 146, 151, 153, 170, 179, 187, 204, 222, 225, 246, 260, 265, 278, 289, 304, 328, 335, 340, 346, 422, 432, 454, 455, 493, 495, 499, 501, 502, 504, 514, 515, 571, 572, 573, 586, 755, 755, 756, 762, 912, 925, 945, 948, 967, 970, 1035, 1090, 1244, 1245, 1248, 1261], "ζ = 1/4*": [24, 29, 33, 71, 72, 83, 85, 88, 94, 100, 112, 113, 116, 128, 139, 147, 149, 153, 178, 182, 191, 196, 218, 221, 250, 259, 271, 281, 288, 300, 329, 334, 341, 345, 423, 429, 453, 454, 493, 495, 500, 500, 503, 503, 515, 515, 571, 572, 574, 584, 755, 755, 757, 761, 916, 930, 940, 947, 961, 962, 1044, 1082, 1239, 1243, 1256, 1262], "ζ = 1/2": [45, 45, 54, 54, 69, 69, 84, 84, 102, 102, 109, 109, 121, 121, 145, 145, 150, 150, 185, 185, 194, 194, 212, 212, 256, 256, 281, 281, 290, 290, 332, 332, 342, 342, 426, 426, 452, 452, 494, 494, 501, 501, 502, 502, 516, 516, 572, 572, 579, 579, 755, 755, 759, 759, 928, 928, 942, 942, 954, 954, 1064, 1064, 1239, 1239, 1262, 1262]}}, "density_of_states": {"bin_width_cm-1": 100, "percent_of_modes": [13, 19, 12, 7, 11, 13, 0, 6, 0, 10, 2, 0, 5, 1]}, "mean_frequency_cm-1": 452, "mean_frequency_by_element_cm-1": {"Co": 197, "B": 893, "F": 373}, "debye_temperature_of_the_mean_frequency_K": 866, "widest_gap_cm-1": 166, "branch_groups": [{"branches": 24, "range_cm-1": [0, 227], "kinetic_energy_percent": {"F": 81, "Co": 13}}, {"branches": 6, "range_cm-1": [240, 308], "kinetic_energy_percent": {"F": 55, "Co": 41}}, {"branches": 4, "range_cm-1": [327, 347], "kinetic_energy_percent": {"F": 96}}, {"branches": 4, "range_cm-1": [419, 463], "kinetic_energy_percent": {"F": 95}}, {"branches": 8, "range_cm-1": [492, 516], "kinetic_energy_percent": {"F": 93}}, {"branches": 4, "range_cm-1": [569, 587], "kinetic_energy_percent": {"F": 93}}, {"branches": 4, "range_cm-1": [753, 764], "kinetic_energy_percent": {"F": 97}}, {"branches": 8, "range_cm-1": [907, 1108], "kinetic_energy_percent": {"B": 80, "F": 20}}, {"branches": 4, "range_cm-1": [1237, 1338], "kinetic_energy_percent": {"B": 76, "F": 24}}], "zero_point_energy_meV_per_atom": 84.0, "vibrational_free_energy_meV_per_atom": {"50 K": 84, "100 K": 81, "200 K": 71, "298 K": 53, "600 K": -33, "1000 K": -199}, "vibrational_entropy_J_per_K_mol_atoms": {"50 K": 2.4, "100 K": 6.5, "200 K": 14.0, "298 K": 20.1, "600 K": 33.9, "1000 K": 45.5}, "isochoric_heat_capacity_J_per_K_mol_atoms": {"50 K": 4.1, "100 K": 8.2, "200 K": 13.6, "298 K": 17.0, "600 K": 21.8, "1000 K": 23.7}, "isochoric_specific_heat_at_298_K_J_per_g_K": 0.806, "mean_on_site_force_constant_N_per_m": {"Co": 193, "B": 590, "F": 236}, "rms_displacement_along_one_axis_at_298_K_Å": {"Co": 0.136, "B": 0.137, "F": 0.155}, "rms_displacement_along_one_axis_at_0_K_Å": {"Co": 0.051, "B": 0.061, "F": 0.069}, "rms_displacement_by_axis_at_298_K_Å": {"Co": {"a": 0.129, "b": 0.143, "c": 0.115}, "B": {"a": 0.131, "b": 0.139, "c": 0.125}, "F": {"a": 0.149, "b": 0.157, "c": 0.146}}}, "structure": {"cell": {"a": 12.194, "b": 6.356, "c": 8.744, "beta": 132.51}, "sites": [["Co", "4e", 0, 0.0322, 0.25], ["B", "8f", 0.0896, 0.2585, 0.0351], ["F", "8f", 0.0599, 0.2053, 0.6436], ["F", "8f", 0.1064, 0.2345, 0.2125], ["F", "8f", 0.1303, 0.451, 0.0272], ["F", "8f", 0.1713, 0.0948, 0.0366]], "relaxed_in": "r²SCAN+U+rVV10 (U = 2.3 eV on Co)", "starting_structure": "a calculated one from the Alexandria database"}, "ground_state": {"method": "r²SCAN+U+rVV10", "program": "dft", "energy_above_hull_meV_per_atom": 11, "magnetic_order": "ferromagnetic", "kind_of_order_is_decided_in_this_method": false}, "notes_on_the_results": {"notes": ["The zone's boundary is listed only where a wave doubles the cell. The softest mode there has 61% of its kinetic energy on F and 30% on Co, and moves the atoms mostly along b.", "The displacements are rough, since they rest on long waves that slide layers, chains or molecules past one another.", "The forces are those of its calculated ferromagnetic order at 0 K.", "The remaining notes are on the crystal's structure and ground state.", "Started from a learned potential's guess instead, DFT relaxes the crystal into another form, with space group C2/c and 10.73 Å³ per atom, which is 33 meV per atom lower, and which the energy above the hull doesn't count.", "The magnetic order is undecided, since the lowest states are too close to rank with confidence.", "The gap depends on the order: in r²SCAN+U+rVV10 and on the same k-points, another state, with opposed spins and no net moment, has a gap that is 0.06 eV wider."]}, "run_times": {"this_property": ["r²SCAN+U+rVV10 single point, 152 runs (spin-polarised): from 12 s (22 atoms, 48 k-points) to 57 s (44 atoms, 24 k-points) on 16 vCPUs (AMD EPYC), summing to 92 min.", "PBEsol+U single point, 4 runs (22 atoms, spin-polarised): from 11 s (18 k-points, light settings) to 15 s (45 k-points) on 4 vCPUs (AMD EPYC), summing to 51 s.", "PBEsol+U search for the lowest filling of the orbitals, 2 runs (22 atoms, spin-polarised, light settings): 11 s (8 k-points) and 96 s (16 k-points) on 4 vCPUs (AMD EPYC).", "PBEsol+U relaxation, 3 runs (22 atoms, spin-polarised): from 10 s (3×3×3 k-mesh, 2 steps) to 20 s (45 k-points, 13 steps) on 16 vCPUs (AMD EPYC), summing to 48 s.", "PBEsol+U single point with band energies, 2 runs (22 atoms, 5×5×5 k-mesh, spin-polarised): 15 s (bands at 10 k-points) and 19 s (bands at 69 k-points) on 16 vCPUs (AMD EPYC).", "PBEsol+U DFPT permittivity and Born charges with their ground state (22 atoms, 3×3×3 k-mesh, spin-polarised): 2.5 min on 16 vCPUs (AMD EPYC).", "phonopy, phonon spectrum and thermal properties from given force constants (22 atoms): 37 s on 4 vCPUs (Intel Xeon).", "phonopy, phonon density of states from given force constants (22 atoms): 15 s on 4 vCPUs (Intel Xeon).", "phonopy, phonon dispersion from given force constants (22 atoms): 2 s on 4 vCPUs (Intel Xeon).", "Together these used 26 vCPU-hours."]}}